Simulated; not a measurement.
{"formula": "Ti3InC", "space_group": "Pm-3m", "property": "surface energy and work function", "of": {"face": "(1 1 1)", "terminations": ["C, with Ti3In at 1.22 Å beneath it as cut", "Ti3In, with C at 1.22 Å beneath it as cut"]}, "method": {"name": "r²SCAN on a slab", "program": "dft", "known_error": "In our r²SCAN tests, work functions were 0.2 eV too low on average and up to 0.7 (37 faces of 16 crystals), and five elements' mean surface energies within 21% of measurement; compounds' are untested."}, "notes": ["The surface stress is rough: in our test on one face of a metal, it went from 0.8 to 1.9 N/m with the mesh and the thickness.", "The cut breaks 19.3 Ti–In (2.99 Å), 19.3 Ti–Ti (2.99 Å) and 9.7 Ti–C (2.12 Å) bonds per nm², for the two new faces together.", "The slab's two sides differ, so its energy and stress are their means, and any pair of numbers is in the order of the terminations.", "The slab is bare and stoichiometric. A learned potential (PET-OMat) chose its cut and starting positions, from which r²SCAN relaxed it, with its middle held. A reconstruction may have been missed, and no other thickness was tried."], "values": {"mean_surface_energy_J_per_m2": 2.43, "work_function_eV": [5.22, 4.45], "mean_tensile_surface_stress_averaged_over_directions_N_per_m": 1.2, "outer_atoms_move_out_from_slab_middle_A": [{"C": -0.3}, {"In": 0.27, "Ti": -0.09}]}, "structure": {"cell": {"a": 4.232}, "sites": [["Ti", "3c", 0, 0.5, 0.5], ["In", "1a", 0, 0, 0], ["C", "1b", 0.5, 0.5, 0.5]], "relaxed_in": "r²SCAN", "starting_structure": "a calculated one from the Materials Project", "slab": {"atoms": 30, "thickness_A": 14.7, "surface_cell": {"a": 5.98, "b": 5.98, "gamma": 60.0}}}, "ground_state": {"method": "r²SCAN", "program": "dft", "energy_above_hull_meV_per_atom": 0, "magnetic_order": "none"}, "notes_on_the_results": {"notes": ["Another cut of this face gives 2.42 J/m²."]}, "run_times": {"this_property": ["The learned potential PET-OMat, first guess at the structure, which DFT may not use (5 atoms): 12 s on 4 vCPUs (AMD EPYC).", "The learned potential PET-OMat, screening and relaxations of candidate slabs, 3 runs (at most 112 atoms): from 28 s (1 face) to 75 s (7 faces) on 16 vCPUs, summing to 2.3 min.", "r²SCAN relaxation in a fixed cell, 5 runs (cell with vacuum): from 18 s (20 atoms, 81 k-points, 5 steps) to 2.1 min (60 atoms, 28 k-points, 6 steps) on 16 vCPUs (AMD EPYC), summing to 4.7 min.", "r²SCAN single point, 7 runs: from 13 s (20 atoms, 169 k-points, cell with vacuum) to 1.8 min (60 atoms, 60 k-points, cell with vacuum) on 16 vCPUs (AMD EPYC), summing to 5.1 min.", "r²SCAN single point, 3 runs (5 atoms): from 12 s (2,704 k-points) to 31 s (2,860 k-points) on 4 vCPUs (AMD EPYC), summing to 73 s.", "Together these used 3.3 vCPU-hours.", "These runs were for 5 cuts of its faces together."]}}